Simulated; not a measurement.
{"formula": "CrO2", "space_group": "P4_2/mnm", "property": "the paramagnet's gap, local moments and mass enhancement, from its d electrons' repulsion", "method": {"name": "DFT+DMFT, starting from the crystal as relaxed in r²SCAN+U (U = 1 eV on Cr)", "program": "w2dynamics 1.1.5; Quantum ESPRESSO 7.5; TRIQS 4.0.2", "settings": {"double_counting": "following", "bands": "pbesol", "kelvin": 600, "anion_u": true}, "run_in": "PBEsol+DMFT at 600 K", "by_quantity": ["band gap: PBEsol+DMFT at 600 K, paramagnetic"], "in_general": "Dynamical mean-field theory solves open d shells' density–density repulsion by quantum Monte Carlo, without magnetic order, spin–orbit coupling or correlations between atoms. It starts from DFT, with a fixed U lowering anions' p levels. U is from linear response (±0.5 eV), and J 70% of the atom's. Gaps are mostly within 1 eV of measurement (Fe₂O₃'s is nearly doubled), γ within about threefold. Some Mott insulators stay metallic. This calculation starts from PBEsol's bands. In our tests its gaps on r²SCAN's and PBEsol's bands differed by up to about 0.8 eV, either way. On r²SCAN's its γ was lower in 9 of 10 metals, typically by 15%, and so further below measurement in 8. On r²SCAN's bands over a third of the high-spin oxides of Mn, Fe and Co didn't settle, and so got no values. On PBEsol's, the fluoride MnF₂'s gap is 2 to 4 eV too narrow. Quantum ESPRESSO gives the bands and U. TRIQS gives the orbitals and lattice sums, and w2dynamics the Monte Carlo, which TRIQS repeats. Our own scripts run the loop, fit the self-energy, and derive gaps, masses and γ.", "caveats": ["Hund's coupling, the double counting and the use of a U on anions were chosen here to suit measured gaps, masses and heat capacities, perhaps including this crystal's."]}, "notes": ["DFT+DMFT of the paramagnet at 600 K, by w2dynamics and TRIQS on Quantum ESPRESSO's PBEsol bands without spin. The p levels are lowered by a fixed U, from linear response in other compounds: 8 eV on O. The d shells have U from linear response and J at 70% of the free atom's: 5.9 and 0.70 eV for Cr."], "values": {"paramagnet's_state_by_DMFT_(insulator_semimetal_bad_metal_damped_metal_or_Fermi_liquid)": "bad metal", "paramagnet's_gap_by_DMFT_in_eV": 0, "magnetic_ions'_share_of_the_states_at_the_poorer_edge_of_the_gap_by_DMFT_taken_as_0_if_there_is_no_gap_or_a_wide_band_sets_it_in_%": 0, "mass_enhancement_by_DMFT": null, "electronic_heat_capacity_coefficient_γ_by_DMFT_per_formula_unit_in_mJ/(mol_K²)": null, "paramagnet's_largest_lasting_local_moment_along_one_axis_by_DMFT_in_μB": 2.0, "largest_instantaneous_local_moment_along_one_axis_by_DMFT_in_μB": 2.37}, "structure": {"cell": {"a": 4.41, "c": 2.925}, "sites": [["Cr", "2a", 0, 0, 0], ["O", "4f", 0.3025, 0.3025, 0]], "relaxed_in": "r²SCAN+U (U = 1 eV on Cr)", "starting_structure": "a measured one from the Crystallography Open Database"}, "notes_on_the_results": {"notes": ["The paramagnet has no gap. Within a few kT of the Fermi level it has 0.46 states per eV per atom, against 1.75 in the bands. Those states are 77% Cr d. It is a bad metal: at 600 K, electrons in 1 of Cr's d orbitals scatter off their moments too strongly to form quasiparticles, so no mass is given.", "Cr's d shell holds 3.72 electrons with its share of the bonds (3.95 in the bands), and that number fluctuates by ±0.88. Electrons in each orbital, lowest level first (x lies along a, and z at right angles to a and b): t₂g 1.06; t₂g 0.92; t₂g (dx²−y²) 0.67; eg 0.56; eg 0.52.", "Cr's moment is 2.37 μB at any instant, as a root mean square along one axis, and 1.95 μB of that lasts rather than being screened. Independent electrons with these occupations would have 1.49 μB at any instant. Its d states peak at about −4.8, −0.3, +1.6 and +3.5 eV from the Fermi level. Peaks that lie over 1 eV away are rough, and may merge. A broad band may give none, though it holds many states. A lasting moment is the square root of the spin's correlation over an imaginary time of ħ/2kT. In a Fermi liquid it shrinks on cooling, and under about 0.15 μB it can't be told from zero."]}, "run_times": {"this_calculation": ["Quantum ESPRESSO, DFPT@PBEsol linear-response Hubbard U with its ground state (6 atoms, 1 perturbed atom, coarse k- and q-meshes): 2.1 min on 16 vCPUs (AMD EPYC)."]}}